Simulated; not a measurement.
{"formula": "Y(HCO2)3", "space_group": "R3m", "property": "refractive index and optical absorption", "method": {"name": "r²SCAN by independent particles, moved to HSE06's gap, without excitons, local fields, phonons or spin–orbit coupling", "program": "dft", "known_error": "In our tests on 54 crystals with direct gaps over 1.2 eV, it missed the refractive index measured below the gap by 3% on average, while Abbe numbers were about a quarter too high, and absorption near the edge was often only half the measured."}, "notes": ["Coordinates of k are in the reciprocal axes of the conventional cell.", "The remaining notes are on the crystal's structure and ground state.", "The gap in r²SCAN is typically 20 to 30% too narrow, by our tests."], "structure": {"cell": {"a": 10.361, "c": 3.963}, "sites": [["Y", "3a", 0, 0, 0], ["H", "9b", 0.1612, 0.8388, 0.4754], ["C", "9b", 0.1796, 0.8204, 0.2119], ["O", "9b", 0.1315, 0.8685, 0.9831], ["O", "9b", 0.2492, 0.7508, 0.1608]], "relaxed_in": "r²SCAN", "starting_structure": "a calculated one from the Materials Project"}, "values": {"refractive_index_at_long_wavelengths": 1.71, "electronic_permittivity": 2.92, "refractive_index_at_589_nm": 1.73, "refractive_index_at_589_nm_by_polarisation": {"across c": 1.73, "along c": 1.71}, "birefringence_at_long_wavelengths": 0.02, "birefringence_at_589_nm": 0.024, "abbe_number": 53, "onset_of_direct_absorption_at_1_per_μm_eV": 6.12, "onset_above_band_gap_eV": 0.25, "onset_of_direct_absorption_at_10_per_μm_eV": 6.99, "direct_absorption_at_589_nm_per_μm": 0, "efficiency_of_an_ideal_solar_cell_0.5_μm_thick_by_direct_absorption_percent": 0.0}, "ground_state": {"method": "r²SCAN", "program": "dft", "energy_above_hull_meV_per_atom": 129, "magnetic_order": "none"}, "notes_on_the_results": {"notes": ["Every transition is moved up by 1.31 eV, which makes the least direct gap 5.87 eV, as in HSE06. That is also its band gap.", "The transition across r²SCAN's least direct gap, at the zone-boundary point k = (0, 1, 0.5), is weak: its Kane energy 2|p|²/m is 0.18 eV, as a mean over polarisations (0.13 across c and 0.28 along c). Several states lie at each end, and the Kane energy is summed over those at one end. The first transition at that point whose mean Kane energy is 1 eV or more lies 1.08 eV higher.", "Some polarisation reaches 1 per μm at 5.93 eV, and at 6.29 eV all of them do, a spread of 0.36 eV. By axis, it is first reached at 6.29 eV across c and 5.93 eV along c.", "Up to 13 eV, the mean ε₂, smoothed, has peaks of 3.6 at 7.8 eV, 2.9 at 10.1 eV, 2.6 at 11.3 eV and 2.0 at 12.5 eV.", "The onsets share the error of HSE06's gap. In our tests on crystals other than halides to which it gave 4 to 6 eV, HSE06 missed 14 measured band gaps by 0.4 eV on average, nearly always too narrow, and 28 edges of absorption by as much, either way."]}, "run_times": {"this_property": ["HSE06 single point with band energies (13 atoms, 54 k-points, bands at 1 k-point): 11 s on 16 vCPUs (AMD EPYC).", "r²SCAN single point with independent-particle optics, 2 runs (13 atoms, 175 k-points): 25 s (1 k-point for the optics, 27 empty bands) and 8.5 min (37 empty bands) on 4 vCPUs (Intel Xeon).", "Together these used 39 vCPU-minutes."]}}